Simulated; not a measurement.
{"formula": "MoF3", "space_group": "R-3c", "property": "electronic permittivity and Born charges", "method": {"name": "HSE06 perturbation theory, with the ions held, on the structure from r²SCAN+U (U = 2.7 eV on Mo), in its magnetic order", "program": "dft", "known_error": "In our tests of HSE06 on 15 magnetic insulators, beside four in which it gave no value or didn't finish, the electronic permittivity was typically 6% from the measured one, and no crystal's mean error was much over 10%, except in two compounds of Eu, whose values were 20 and 51% too high, but no tested crystal had a moment on a 4d or 5d metal."}, "notes": ["The indices and the reflectance, at normal incidence, hold well below the gap and above the vibrations, and the polarisability is by Clausius and Mossotti's relation. A single permittivity is a mean over directions, and the single index and the reflectance follow from the mean electronic permittivity. The principal indices are listed lowest first, and the birefringence is their spread.", "Tensors have x along a and y in the plane of a and b, and a Born tensor is that of the atom at its site's listed position, with a row for each direction of the field.", "The structure's stability wasn't tested in HSE06.", "The remaining notes are on the crystal's structure and ground state.", "The gap in r²SCAN+U may be too narrow, but a U on Mo or W can also open a gap in a crystal that is really a metal.", "r²SCAN+U can choose the wrong magnetic order, or give one to a crystal that really has none."], "values": {"electronic_permittivity": 2.66, "refractive_index": 1.63, "principal_refractive_indices": [1.617, 1.617, 1.661], "birefringence": 0.044, "reflectance_below_the_gap": 0.058, "electronic_polarisability_Å3_per_formula_unit": 4.83, "electronic_permittivity_tensor": [[2.61, 0, 0], [0, 2.61, 0], [0, 0, 2.76]], "born_charges_e": [{"site": "Mo", "mean": 3.6, "tensor": [[3.47, -0.45, 0], [0.45, 3.47, 0], [0, 0, 3.86]]}, {"site": "F", "mean": -1.2, "tensor": [[-0.6, 0, 0], [0, -1.71, -1.01], [0, -0.99, -1.29]]}]}, "structure": {"cell": {"a": 5.187, "c": 14.612}, "sites": [["Mo", "6b", 0, 0, 0], ["F", "18e", 0.3591, 0, 0.25]], "relaxed_in": "r²SCAN+U (U = 2.7 eV on Mo)", "starting_structure": "a measured one from the Crystallography Open Database"}, "ground_state": {"method": "r²SCAN+U", "program": "dft", "energy_above_hull_meV_per_atom": 0, "magnetic_order": "antiferromagnetic"}, "run_times": {"this_property": ["HSE06 single point (8 atoms, 25 k-points, spin-polarised): 8 s on 16 vCPUs (AMD EPYC).", "HSE06 DFPT permittivity and Born charges with their ground state (8 atoms, 25 k-points, 72-point k-mesh for the field's response in a reduced basis, 3×3×3 k-mesh for the exact exchange in that response, spin-polarised): 21 min on 32 vCPUs (AMD EPYC).", "Together these used 11 vCPU-hours."]}}